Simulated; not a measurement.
{"material": "amorphous Si₅₆B₂₅Al₁₀Li₉ oxide", "nominal_atomic_percent": {"Al": 3.72, "B": 9.29, "Li": 3.35, "O": 62.83, "Si": 20.82}, "how_its_cells_were_made": "The learned potential PET-MAD-S 1.6 cooled 6 melts of about 98 atoms (starting temperature 4100 to 4500 K) at 110 to 120 K/ps, with its pressure corrected to DFT's, to 45% of their starting temperature, and then to 300 K in a few ps. VASP, in r²SCAN+rVV10 without spin, then relaxed each glass's atoms and volume at 0 K. Springs kept the hot anions from pairing. So fast a quench leaves more disorder than a real glass has, and the composition may really crystallise or unmix.", "caution": "Some of these results are doubtful; see the notes after them.", "cell": "Number 2 of 6. One cell's values scatter about the glass's.", "atoms_in_the_cell": {"Al": 3, "B": 9, "Li": 4, "O": 62, "Si": 21}, "structure": {"method": "A learned potential's quench, last relaxed in r²SCAN+rVV10 by our DFT code.", "cubic_cell_side_angstrom": 11.048, "positions_angstrom": {"Al": [[2.79, 10.09, 9.8], [8.95, 3.89, 0.56], [8.31, 1.12, 0.89]], "B": [[6.07, 3.82, 4.8], [6.83, 6.0, 4.23], [6.35, 10.0, 1.31], [0.66, 0.76, 8.65], [8.15, 10.97, 3.28], [3.85, 5.36, 8.21], [10.11, 8.74, 1.47], [4.19, 0.05, 1.16], [10.91, 1.07, 4.8]], "Li": [[5.41, 9.69, 3.82], [3.19, 7.66, 5.2], [6.57, 4.08, 1.65], [8.4, 8.51, 4.58]], "O": [[10.55, 9.33, 2.66], [6.47, 8.61, 1.32], [7.33, 8.7, 6.25], [0.8, 0.15, 1.33], [7.68, 2.71, 0.74], [5.48, 6.08, 0.75], [9.29, 7.66, 1.53], [9.53, 8.96, 7.57], [3.91, 1.38, 1.35], [9.68, 0.78, 10.9], [10.01, 5.95, 3.38], [9.08, 4.63, 10.05], [8.26, 5.19, 1.55], [5.5, 7.46, 7.66], [3.53, 2.18, 9.81], [3.56, 10.37, 0.24], [9.53, 6.38, 8.14], [2.76, 6.17, 8.19], [1.32, 3.58, 3.09], [0.74, 7.62, 7.53], [7.14, 9.13, 8.83], [3.99, 8.02, 1.72], [3.56, 10.94, 8.52], [7.26, 10.78, 0.75], [2.37, 3.29, 5.56], [4.16, 4.72, 7.04], [4.02, 2.14, 7.17], [1.61, 1.55, 8.13], [10.0, 7.19, 5.67], [9.96, 0.42, 5.56], [6.92, 3.25, 5.69], [7.5, 10.05, 3.82], [6.35, 6.4, 5.44], [8.98, 4.77, 5.52], [10.47, 0.65, 8.16], [0.97, 10.98, 9.8], [2.41, 8.51, 9.36], [1.45, 7.7, 1.26], [0.79, 6.57, 9.95], [2.18, 9.57, 2.9], [2.94, 5.86, 0.15], [10.34, 3.11, 1.31], [4.77, 3.46, 4.84], [8.76, 0.85, 2.67], [4.84, 8.57, 5.25], [8.07, 0.05, 7.31], [5.15, 8.05, 10.22], [10.4, 9.31, 0.25], [0.61, 5.24, 1.16], [9.03, 2.51, 7.0], [2.48, 7.05, 3.71], [7.61, 6.86, 3.49], [7.27, 6.57, 9.48], [5.21, 10.55, 1.94], [0.5, 4.98, 5.25], [0.01, 2.4, 5.0], [1.9, 2.99, 0.63], [6.52, 4.72, 3.82], [4.61, 5.13, 9.34], [7.67, 4.61, 7.81], [0.64, 0.36, 3.95], [4.48, 3.76, 0.58]], "Si": [[10.16, 5.72, 4.96], [8.8, 6.39, 2.4], [0.8, 10.37, 2.73], [8.18, 3.79, 6.53], [1.42, 6.35, 0.38], [9.38, 0.95, 7.0], [0.76, 3.68, 1.57], [2.53, 8.0, 2.48], [4.38, 5.22, 10.95], [3.41, 2.53, 0.33], [8.0, 9.5, 7.52], [10.21, 7.53, 7.27], [5.92, 7.83, 6.13], [10.9, 10.86, 0.05], [8.4, 5.52, 8.95], [1.7, 7.24, 8.78], [3.83, 3.4, 6.17], [1.08, 3.58, 4.67], [6.26, 7.77, 9.07], [5.24, 7.71, 0.78], [3.25, 1.44, 8.39]]}}, "density": {"method": "The volume that VASP's r²SCAN+rVV10 gave after the learned potential's quench.", "known_error": "It was 4% from the measured density (root mean square) in 45 oxide glasses and dense films.", "g_per_cm3": 2.2}, "thermal_conductivity": {"method": "Calculated by the harmonic theory of Allen and Feldman, in r²SCAN+rVV10 without spin, by our plane-wave PAW DFT code. That relaxed the cell's atoms again at its volume, to 0.003 eV/Å, and found its force constants by perturbation theory, at 500 eV and Γ. They were interpolated to 4×4×4 wavevectors, with the long-ranged forces of the Born charges. A mode's diffusivity sums its couplings to the others by the heat flux, and we gave that sum's delta function a Gaussian's standard deviation of 1.5 meV, which is four spacings of the lower half of the modes. The modes have Bose–Einstein statistics, and the structure is frozen at every temperature. Anharmonicity, the long free paths of sound waves, any electrons' heat and a film's interfaces are left out.", "known_error": "It usually reads low, and it failed its check on films. For about 55 bulk oxide glasses at room temperature, it gave a median 0.8 of the measured value, and 0.65 to 1.1 for eight in ten. About a quarter of those were measured as diffusivities, which we multiplied by our own heat capacities. For 19 oxide and nitride films the median was 0.8 too, but that range was 0.5 to 1.6, and it predicted the changes between one laboratory's films no better than assuming none. In–Zn and In–Ga–Zn oxides read 0.45 to 0.75, and no oxide of Hf or Zr could be checked. Other temperatures are nearly unchecked, and the cold values can be much lower still, as Si₃N₄'s was at 100 K.", "at_300_k_w_per_m_k": 0.762, "along_x_y_and_z_at_300_k_w_per_m_k": [0.602, 0.889, 0.795], "by_temperature_w_per_m_k": {"100 K": 0.378, "150 K": 0.522, "200 K": 0.626, "250 K": 0.703, "300 K": 0.762, "400 K": 0.843, "500 K": 0.896, "600 K": 0.93}}, "dielectric_response": {"method": "Perturbation theory in r²SCAN+rVV10 by our DFT code, on a shifted 2×2×2 mesh, with the ions' part from the harmonic modes at Γ. One soft mode can dominate that part in a cell.", "known_error": "These weren't themselves checked against measurements. In 356 oxide cells both constants were a median 2% above those of a method in VASP, whose static constant erred by about 25% against measured oxides. That one was 1.6 to 1.8 times too high for five of nine films with much La or Zr, and only 0.4 to 0.6 of the four highest measured constants, those of Nb₂O₅, SrTa₂O₆, LaLuO₃ and a bismuth borate.", "electronic_dielectric_constant": 2.21, "static_dielectric_constant": 4.36, "mean_born_charges_e": {"Al": 2.65, "B": 2.14, "Li": 1.09, "O": -1.59, "Si": 3.19}}, "notes_on_the_results": {"caution": ["In this cell, as last relaxed in r²SCAN+rVV10 by our DFT code, boron has only two neighbours within 2 Å at 1 of 9 sites. The learned potential's fast quench often leaves such atoms, which a real glass needn't have. In r²SCAN+rVV10, cells with them typically have a harmonic mode at 1,800 to 2,100 cm⁻¹, which cells without them lack."]}, "run_times": ["r²SCAN+rVV10 relaxation, perturbation theory with a field and Allen–Feldman sums in our DFT code (99 atoms): 381 s on 16 vCPUs (AMD EPYC)."]}